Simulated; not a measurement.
{"formula": "NbVRu", "space_group": "P4/nmm", "property": "electric field gradients and quadrupole couplings", "method": {"name": "r²SCAN", "program": "dft", "known_error": "In our tests on 74 crystals, 83 quadrupole couplings of various elements lay typically 10% from the measured ones, and within 25% four times in five, though small ones can be far off."}, "notes": ["The gradients are for atoms at rest. Vzz is the tensor's principal value of largest size. A coupling is the size of eQVzz/h, for the isotope's tabulated quadrupole moment Q (Stone, IAEA, INDC(NDS)-0833, 2021)."], "caution": "Some of these results are doubtful; see the notes after them.", "values": {"sites": {"Nb": {"Vzz_1e21_V_per_m2": -2.94, "asymmetry": 0.0, "Vzz_axis": "along c", "isotope": "93Nb", "quadrupole_coupling_size_MHz": 22.7, "highest_NQR_line_MHz": 3.79}, "V": {"Vzz_1e21_V_per_m2": 0.89, "asymmetry": 0.0, "isotope": "51V", "quadrupole_coupling_size_MHz": 1.12, "highest_NQR_line_MHz": 0.239}, "Ru": {"Vzz_1e21_V_per_m2": 0.1, "asymmetry": 0.0, "isotope": "101Ru", "quadrupole_coupling_size_MHz": 1.12, "highest_NQR_line_MHz": 0.336}}}, "structure": {"origin_choice": 2, "cell": {"a": 2.914, "c": 10.627}, "sites": [["Nb", "2c", 0.25, 0.25, 0.1084], ["V", "2c", 0.25, 0.25, 0.4256], ["Ru", "2c", 0.25, 0.25, 0.7071]], "relaxed_in": "r²SCAN", "starting_structure": "a calculated one from the Alexandria database"}, "ground_state": {"method": "r²SCAN", "program": "dft", "energy_above_hull_meV_per_atom": 70, "magnetic_order": "none"}, "notes_on_the_results": {"notes": ["By Löwdin's projections, Nb's d orbitals hold 4.26 electrons, and dxy + dx²−y² − (dxz + dyz)/2 − dz² is +0.03, with z along the axis of Vzz. These counts move charge from anions to cations, so they compare only between sites with like neighbours, and to about 0.03 electron. A positive imbalance makes Vzz more positive, but uneven p orbitals, which aren't counted, often outweigh it.", "At V and Ru, a coarser mesh of k-points may change the gradient by up to a quarter, or by 0.04 × 10²¹ V/m² where it is small."]}, "run_times": {"this_property": ["r²SCAN single point with electric field gradients (6 atoms, 4,410 k-points): 11 s on 16 vCPUs (AMD EPYC).", "r²SCAN single point with electric field gradients (6 atoms, 1,936 k-points): 20 s on 4 vCPUs (AMD EPYC).", "r²SCAN single point (6 atoms, 972 k-points): 19 s on 4 vCPUs (AMD EPYC).", "Together these used 5.5 vCPU-minutes."]}}